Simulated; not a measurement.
{"material": "CuS₂ on Si(110)", "family": "metallic compounds on silicon and germanium", "design": {"semiconductor": "Si", "face": "(110)", "contact": "CuS2"}, "name": "CuS₂ on Si(110)", "semiconductor": "Si", "semiconductor_face": "(110)", "contact": "CuS2", "contact_structure": "relaxed from COD 9000742", "contact_space_group": "Pa-3", "spin": "none, so any magnetic order is left out", "terminating_element": null, "segregated_element": null, "method": "Periodic cells of alternating semiconductor and contact, each with two interfaces and its own orientation of the contact, which takes the strain. The learned potential PET-MAD chose each cell's endings and arrangement. Our DFT code then relaxed all but the semiconductor's middle in r²SCAN (PAW, 480 eV). A barrier joins r²SCAN's Fermi level to the bulk's HSE06 band edges through the electrostatic potential in that middle, with spin–orbit coupling in the valence edge. It and the interface energy are means of the cell's two interfaces. The interface energy is against the bulk semiconductor and the strained contact, whose strain energy is the learned potential's, at the chemical potentials given, and against the pure element for any added atoms. A relaxation has settled once its forces are under 0.12 eV/Å and the next step promises under 0.03 eV, or once they are under 0.35 eV/Å and two steps have gained under 0.03 eV.", "check_against_measurements": {"summary": "This method failed its comparison with measurements on such contacts. Against published barriers of 12 compound contacts on Si and Ge, half of them sputtered nitrides and most with one reading, it was 0.30 eV off (root mean square). The difference between two contacts was 0.36 eV off, which is worse than the 0.26 eV of predicting none, and had the right sign in only 7 of 18 pairs that differ by 0.2 eV or more. Three of the nitrides, including the worst miss, had an amorphous layer at the interface, which the calculation lacks, but it fails without them too. SiGe and interface energies are unchecked. So these values are this method's, and aren't known to be a real contact's.", "properties": {}}, "notes": ["every interface is clean and at 0 K; the search lets the outer 3 to 4 Å of each crystal mix, which for a reactive metal can take up most or all of the contact, as that may be only 11 Å thick", "the search is short and can miss the lowest arrangement, and the barriers have no image lowering or band bending", "the k-mesh is shifted to leave out the zone's centre, so states at a band's very edge aren't sampled; a negative barrier means that the Fermi level lies in the band, and its size is rough", "VASP supplied the band edges' small steps from the k-mesh to the true extrema, and the spin–orbit shift"], "caution": "Some of these results are doubtful; see the notes after them.", "electron_barrier_eV": 0.65, "hole_barrier_eV": 0.47, "hse06_band_gap_eV": 1.12, "interface_energy_J_per_m2": -0.64, "values_are": "means over the cells", "cells_without_a_result": 0, "barrier_standard_error_eV": 0.14, "barrier_standard_error_is": "from the 0.14 eV by which such a contact's cells usually scatter", "chemical_potentials_against_the_elements_eV": {"Si": 0.0, "Cu": -0.28, "S": -0.14}, "cells": [{"contact_face": "(110)", "contact_strains_percent": [-6.0, -6.0], "area_angstrom2": 41.8, "formula": "Cu11S24Si49", "electron_barrier_eV": 0.65, "hole_barrier_eV": 0.47, "interface_energy_J_per_m2": -0.64, "k_mesh": [6, 4, 1], "largest_force_eV_per_angstrom": 0.087, "relaxation_settled": true, "thickest_mixed_layer_angstrom": 3.2, "contact_atoms": 35, "contact_atoms_over_3.6_angstrom_from_the_semiconductors": 20, "structure_from_the_learned_potential": {"lattice_angstrom": [[0.0, 5.44, 0.0], [-7.693, 0.0, 0.0], [3.281, -0.084, 38.299]], "species": ["S", "Cu", "Cu", "S", "Si", "S", "S", "S", "Si", "Si", "S", "Si", "Si", "Si", "Si", "Si", "Si", "Si", "Si", "Si", "Si", "Si", "Si", "Si", "Si", "Si", "Si", "Si", "Si", "Si", "Si", "Si", "Si", "Si", "Si", "Si", "Si", "Si", "Si", "Si", "Si", "Si", "Si", "Si", "Si", "Si", "Si", "Si", "Si", "Si", "Si", "Si", "Si", "Si", "Si", "Si", "S", "Si", "S", "S", "S", "Cu", "S", "Cu", "S", "Cu", "S", "S", "S", "Cu", "Cu", "S", "S", "S", "S", "Cu", "Cu", "S", "S", "S", "S", "Cu", "Cu", "S"], "cartesian_positions_angstrom": [[-5.018, 1.953, -15.256], [-3.013, 2.959, -14.674], [-7.223, 2.577, -14.626], [-7.238, 4.85, -14.477], [-5.335, 0.01, -14.583], [-3.674, 4.79, -13.421], [-1.411, 1.951, -13.383], [-5.424, 2.333, -11.578], [-1.748, 2.829, -11.505], [-3.865, 3.832, -11.467], [-0.272, 4.405, -11.388], [-5.711, 1.331, -9.659], [-3.835, 5.384, -9.646], [-1.928, 1.4, -9.617], [-0.05, 0.048, -9.566], [-5.756, 2.722, -7.729], [-1.93, 2.726, -7.679], [-3.834, 4.085, -7.683], [-7.682, 4.077, -7.68], [-5.767, 1.369, -5.784], [-1.917, 1.356, -5.766], [-3.849, 0.009, -5.766], [0.01, 0.001, -5.763], [-3.846, 4.08, -3.846], [0.0, 4.08, -3.846], [-1.923, 2.72, -3.846], [-5.77, 2.72, -3.846], [-1.923, 1.36, -1.923], [-5.77, 1.36, -1.923], [0.0, 0.0, -1.923], [-3.846, 0.0, -1.923], [0.0, 4.08, 0.0], [-3.846, 4.08, 0.0], [-5.77, 2.72, 0.0], [-1.923, 2.72, 0.0], [-5.77, 1.36, 1.923], [-1.923, 1.36, 1.923], [-3.846, 0.0, 1.923], [0.0, 0.0, 1.923], [-3.846, 4.08, 3.846], [0.0, 4.08, 3.846], [-1.923, 2.72, 3.846], [-5.77, 2.72, 3.846], [-1.922, 1.352, 5.768], [-5.778, 1.361, 5.771], [-0.002, -0.009, 5.778], [-3.853, 0.005, 5.762], [-3.837, 4.076, 7.672], [-5.772, 2.721, 7.698], [-7.707, 4.067, 7.706], [-1.941, 2.707, 7.695], [-5.729, 1.309, 9.593], [-0.058, 0.034, 9.607], [-3.848, 5.393, 9.615], [-1.929, 1.402, 9.662], [-3.975, 3.875, 11.438], [-5.479, 2.316, 11.469], [-1.845, 2.94, 11.503], [-0.32, 4.481, 11.499], [-4.349, 4.663, 13.357], [-1.701, 2.377, 13.548], [-2.582, 0.391, 14.021], [-6.717, 0.951, 14.877], [-3.708, 3.06, 14.923], [-0.612, 5.155, 15.011], [-7.617, 2.998, 15.082], [-3.67, 1.037, 15.975], [-5.635, 3.718, 16.3], [-1.001, 2.592, 17.134], [-5.618, 0.474, 17.092], [-1.809, 0.464, 17.21], [-2.622, 3.772, 17.087], [-5.633, 2.622, 18.008], [-7.544, 5.341, 18.396], [-2.895, 1.054, 19.389], [-7.636, 3.226, 19.292], [-3.678, 3.186, 19.34], [-4.506, 5.285, 19.343], [-7.529, 1.067, 20.071], [-1.795, 3.724, 20.568], [-4.871, 2.39, 21.59], [-1.691, 0.341, 21.327], [-5.697, 0.307, 21.252], [-6.477, 3.671, 21.707]]}, "structure_relaxed_in_r2scan": {"lattice_angstrom": [[0.0, 5.44, 0.0], [-7.693, 0.0, 0.0], [3.28, -0.112, 38.363]], "species": ["S", "Cu", "Cu", "S", "Si", "S", "S", "S", "Si", "Si", "S", "Si", "Si", "Si", "Si", "Si", "Si", "Si", "Si", "Si", "Si", "Si", "Si", "Si", "Si", "Si", "Si", "Si", "Si", "Si", "Si", "Si", "Si", "Si", "Si", "Si", "Si", "Si", "Si", "Si", "Si", "Si", "Si", "Si", "Si", "Si", "Si", "Si", "Si", "Si", "Si", "Si", "Si", "Si", "Si", "Si", "S", "Si", "S", "S", "S", "Cu", "S", "Cu", "S", "Cu", "S", "S", "S", "Cu", "Cu", "S", "S", "S", "S", "Cu", "Cu", "S", "S", "S", "S", "Cu", "Cu", "S"], "cartesian_positions_angstrom": [[-5.011, 1.934, -15.266], [-3.036, 3.015, -14.672], [-7.218, 2.587, -14.643], [-7.232, 4.832, -14.468], [-5.326, -0.007, -14.59], [-3.678, 4.798, -13.4], [-1.43, 1.956, -13.396], [-5.409, 2.314, -11.577], [-1.756, 2.831, -11.503], [-3.873, 3.83, -11.445], [-0.259, 4.384, -11.397], [-5.719, 1.326, -9.65], [-3.841, 5.388, -9.636], [-1.926, 1.388, -9.625], [-0.049, 0.032, -9.574], [-5.76, 2.715, -7.729], [-1.93, 2.724, -7.688], [-3.837, 4.079, -7.681], [-7.68, 4.078, -7.686], [-5.769, 1.364, -5.784], [-1.918, 1.359, -5.77], [-3.848, 0.005, -5.768], [0.006, -0.003, -5.766], [-3.846, 4.08, -3.846], [0.0, 4.08, -3.846], [-1.923, 2.72, -3.846], [-5.77, 2.72, -3.846], [-1.923, 1.36, -1.923], [-5.77, 1.36, -1.923], [0.0, 0.0, -1.923], [-3.846, 0.0, -1.923], [0.0, 4.08, 0.0], [-3.846, 4.08, 0.0], [-5.77, 2.72, 0.0], [-1.923, 2.72, 0.0], [-5.77, 1.36, 1.923], [-1.923, 1.36, 1.923], [-3.846, 0.0, 1.923], [0.0, 0.0, 1.923], [-3.846, 4.08, 3.846], [0.0, 4.08, 3.846], [-1.923, 2.72, 3.846], [-5.77, 2.72, 3.846], [-1.926, 1.354, 5.771], [-5.78, 1.36, 5.772], [-0.005, -0.007, 5.777], [-3.855, 0.002, 5.763], [-3.844, 4.072, 7.671], [-5.783, 2.72, 7.697], [-7.71, 4.071, 7.705], [-1.944, 2.709, 7.694], [-5.746, 1.312, 9.583], [-0.06, 0.026, 9.603], [-3.865, 5.402, 9.604], [-1.934, 1.391, 9.653], [-3.994, 3.88, 11.413], [-5.492, 2.318, 11.461], [-1.871, 2.956, 11.46], [-0.324, 4.47, 11.502], [-4.382, 4.674, 13.333], [-1.692, 2.368, 13.523], [-2.625, 0.391, 14.066], [-6.711, 0.959, 14.926], [-3.62, 3.06, 14.824], [-0.61, 5.172, 15.044], [-7.577, 3.019, 15.106], [-3.67, 1.076, 16.015], [-5.582, 3.712, 16.289], [-0.986, 2.597, 17.141], [-5.609, 0.464, 17.115], [-1.807, 0.473, 17.25], [-2.6, 3.792, 17.061], [-5.625, 2.653, 18.01], [-7.536, 5.373, 18.412], [-2.886, 1.067, 19.399], [-7.64, 3.235, 19.25], [-3.667, 3.193, 19.328], [-4.496, 5.282, 19.317], [-7.507, 1.095, 20.075], [-1.78, 3.716, 20.545], [-4.888, 2.379, 21.626], [-1.687, 0.321, 21.383], [-5.694, 0.298, 21.237], [-6.48, 3.668, 21.761]]}}], "notes_on_the_results": {"notes": ["the chemical potentials given are in the middle of the range that the two crystals allow; the search could add or remove atoms at those, as if from a reservoir, and the interface energy includes what that gained; had the two crystals been their only source, with pure elements left over, the same cells would give about −0.6 J/m², or less if those elements reacted in turn", "in its cell the two crystals have mixed, so the interface isn't abrupt: the barrier there is that of the mixed layer found, and not of the contact's own crystal and face, and the interface energy includes the heat of that reaction, as far as this thin cell and short search let it go"]}, "run_times": ["structure search with the learned potential PET-MAD, 3 runs (84 to 150 atoms): 516 to 704 s each on 16 vCPUs (AMD EPYC).", "r²SCAN relaxation in our DFT code (84 atoms): 55 s on 16 vCPUs (AMD EPYC).", "r²SCAN single point in our DFT code (84 atoms): 155 s on 16 vCPUs (AMD EPYC)."]}